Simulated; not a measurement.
{"material": "amorphous SiO₂/largely crystalline HfO₂ with an oxide layer of 75% Mg and 25% Pr", "family": "dipole layers between amorphous silica and largely crystalline hafnia", "design": {"dopant": "Mg", "codopant": "Pr", "share": 25}, "added_cations_1e14_per_cm2": {"Mg": 5.44, "Pr": 1.81}, "method": "Learned potentials made this structure. NEP89 quenched the two films, and PET-MAD relaxed them, and then, with every mass set to 25 u, melted the middle of the stack at 5000 K, held it at 3200 K for 4.5 ps, cooled it to 1400 K in 9 ps and then to 100 K, and relaxed it. r²SCAN in our DFT code at 500 eV (PAW, Γ point, dipole correction) then relaxed it for up to 12 steps, towards 0.12 eV/Å. Atoms tagged 0 stayed where the potentials put them, and those tagged 2 moved as one body. The undoped stacks' and crystalline oxides' values were calculated beforehand in our DFT code, with the same PAW files. A threshold shift is the vacuum step of a blank, which is the same stack with a layer of HfO₂, less this stack's. The learned potential is poor for open 4f shells, so it melted La in place of Pr, and only the DFT relaxation tells the two apart. There Pr is trivalent, with its 4f electrons held in the core, so their levels are left out of the gap.", "check_against_measurements": "This method missed its check: for six elements, differences between mean shifts were 0.32 V off, where 0.25 was allowed and predicting no change gives 0.44. That supports a large change's direction, and not its size. The other quantities are unchecked. No measured shift was compared for Pr.", "limits": "There is no silicon channel, gate metal or fixed charge, and the layer was put at the interface by hand. The potentials have no explicit long-range electrostatics. PET-MAD's energies favour large dipoles more than r²SCAN's do, so it probably exaggerates differences between layers. The slab's free faces can set its gap. The melt's height is fixed by an assumed volume for each oxide, which the added thickness mostly repeats.", "note": "This is one small glass. Its step scatters from glass to glass by 0.6 to 1.2 V, depending on the layer, so only the mean of many is a prediction. A state's shares are as our DFT code divides it among the atoms, and another division would give other shares.", "caution": "Some of these results are doubtful; see the notes after them.", "zero_of_the_shifts": "The blank only adds HfO₂ to HfO₂, which should shift nothing, yet its vacuum step lies 0.26 ± 0.05 V from that of the stack with no layer, for an unknown cause. So the zero of these shifts is unsure by about that much, and those from the blank were mostly more negative than the measured ones.", "threshold_shift_of_all_cells_V": {"mean": -0.412, "standard_error": 0.072, "cells": 128, "mean_from_the_stack_with_no_layer": -0.147}, "r2SCAN": {"vacuum_step_hafnia_less_silica_eV": -0.243, "slab_gap_eV": 3.587, "highest_filled_state_shares": {"O": 0.95, "Si": 0.04, "Hf": 0.0, "Mg": 0.01, "Pr": 0.0}, "lowest_empty_state_shares": {"O": 0.47, "Si": 0.0, "Hf": 0.53, "Mg": 0.0, "Pr": 0.0}, "threshold_shift_V": -1.432, "largest_force_left_eV_per_angstrom": 0.111, "dopants": {"Mg": {"effective_coordination_number": 3.67, "oxygen_bond_angstrom": 2.02, "share_of_its_oxygens_on_Si": 0.65, "share_of_its_oxygens_on_Hf": 0.48}, "Pr": {"effective_coordination_number": 5.22, "oxygen_bond_angstrom": 2.402, "share_of_its_oxygens_on_Si": 0.5, "share_of_its_oxygens_on_Hf": 0.8}}, "Si_O_Si_bridges": 39, "oxygens_on_one_Si": 18, "O_O_bonds": 0}, "structure_from_the_learned_potentials": {"cell_angstrom": [10.5, 10.5, 28.0], "elements": "O O O Si O O O Si Si Si O O O O Si O O O O O O O O O O Si Si O O O Si Si O Si O O Si O O O Si Si Si O Si O O Si O O O O O O O O Si O Si O O Si Si O Si O Si Si O Si O O O Hf O O Hf O O Hf O O O Hf O O Hf Hf Hf O O Hf Hf O O O Hf Hf O O O O O O O Hf O Hf Hf Hf O O O O O O O Hf O O Hf O O Hf O Hf O O O Hf Hf O Hf O O O O O O O O Hf Hf O Mg Mg Mg O Mg O Pr O O O Mg O Mg O O O Pr", "tags": "10011101101011011000001010011010111000100000101001110010001011000011011122122111111212222111221121222212211112121222111122112111111121211222212111111111111111111", "positions_angstrom": [[0.101, 1.552, 13.742], [8.244, 7.063, 5.05], [1.873, 1.411, 6.869], [9.242, 3.906, 10.938], [0.009, 6.126, 14.531], [1.956, 6.299, 10.144], [1.326, 9.439, 7.138], [7.568, 6.772, 10.725], [10.297, 1.688, 9.578], [7.905, 9.722, 8.345], [9.776, 4.789, 12.136], [9.821, 8.393, 6.328], [6.981, 9.834, 9.673], [2.881, 3.937, 10.025], [4.308, 3.884, 6.258], [2.919, 0.704, 11.709], [7.783, 3.323, 11.353], [9.495, 9.501, 8.674], [7.973, 9.884, 5.134], [5.726, 4.216, 5.534], [7.394, 2.097, 5.402], [3.8, 10.243, 7.363], [4.081, 5.856, 11.48], [7.485, 3.846, 7.451], [7.431, 5.849, 9.32], [7.238, 3.66, 5.838], [0.405, 1.994, 6.618], [10.399, 2.714, 10.866], [7.431, 5.952, 12.19], [1.698, 5.361, 7.605], [6.56, 9.844, 13.219], [2.68, 9.256, 7.986], [6.18, 7.613, 10.808], [1.923, 10.483, 10.729], [8.875, 0.999, 10.064], [7.784, 0.582, 7.464], [1.443, 4.853, 6.074], [3.001, 4.612, 5.564], [5.484, 3.557, 10.074], [8.394, 4.509, 5.06], [8.338, 4.94, 8.309], [3.43, 1.327, 7.258], [1.965, 6.646, 8.544], [0.536, 7.417, 8.601], [7.59, 0.404, 10.792], [4.382, 4.26, 7.862], [9.365, 4.308, 9.38], [0.031, 8.687, 7.73], [7.431, 8.528, 7.306], [2.834, 9.485, 9.654], [5.21, 9.637, 12.351], [7.905, 10.252, 12.257], [0.649, 3.451, 5.981], [0.347, 5.81, 5.271], [6.285, 1.315, 10.993], [4.195, 2.248, 6.171], [9.213, 5.822, 5.586], [9.158, 5.789, 7.213], [6.22, 2.922, 11.336], [9.852, 1.128, 5.738], [1.624, 8.034, 15.361], [2.705, 5.115, 11.167], [8.248, 0.815, 5.91], [3.086, 7.684, 7.925], [8.273, 8.459, 5.891], [10.147, 2.132, 8.013], [0.587, 7.605, 14.147], [4.133, 3.415, 9.211], [3.798, 1.894, 8.73], [6.74, 1.034, 15.629], [0.677, 9.689, 11.37], [8.976, 7.515, 10.74], [9.393, 0.913, 20.675], [5.469, 9.75, 21.376], [9.698, 7.794, 20.181], [4.195, 2.607, 22.573], [5.668, 6.07, 21.063], [3.473, 2.296, 17.718], [7.436, 6.842, 20.019], [0.453, 3.798, 18.154], [5.098, 5.988, 18.894], [9.865, 8.16, 17.095], [9.874, 8.761, 14.223], [3.089, 7.633, 22.319], [0.518, 9.839, 18.791], [1.301, 4.283, 20.88], [5.562, 2.537, 21.033], [8.023, 0.87, 22.211], [0.631, 6.279, 20.863], [6.118, 0.626, 14.129], [6.563, 5.105, 14.55], [1.279, 9.168, 17.16], [2.849, 4.286, 22.182], [3.65, 9.588, 22.768], [9.108, 3.672, 20.325], [4.997, 4.493, 16.648], [0.23, 2.481, 21.14], [4.18, 4.107, 18.459], [6.268, 8.018, 21.864], [7.117, 5.858, 22.56], [4.055, 4.19, 20.537], [6.583, 4.256, 20.656], [8.279, 0.412, 15.644], [8.983, 9.391, 22.173], [1.394, 8.228, 21.41], [8.77, 6.914, 18.472], [2.457, 7.699, 18.01], [8.407, 8.635, 15.76], [6.468, 6.055, 16.47], [8.244, 7.492, 21.734], [3.92, 5.188, 14.311], [9.391, 2.54, 22.692], [5.389, 2.976, 12.71], [1.718, 2.616, 22.745], [1.819, 6.042, 22.624], [1.373, 0.624, 21.204], [3.132, 10.334, 17.244], [4.366, 7.79, 18.388], [5.683, 2.559, 18.894], [5.91, 0.367, 16.825], [10.48, 9.72, 20.611], [4.122, 7.66, 20.661], [6.661, 2.61, 15.645], [5.111, 3.641, 14.711], [6.406, 10.427, 22.95], [8.669, 5.36, 13.866], [5.225, 9.453, 19.161], [0.945, 2.351, 19.215], [4.755, 7.216, 16.472], [4.722, 0.731, 18.341], [9.795, 2.053, 15.611], [2.371, 4.748, 17.951], [8.155, 4.184, 22.058], [1.076, 3.089, 16.214], [6.686, 0.809, 20.646], [7.748, 5.269, 17.805], [9.172, 3.611, 14.542], [6.916, 2.623, 22.541], [9.547, 5.916, 22.07], [4.072, 0.811, 20.697], [4.274, 5.898, 22.582], [2.436, 1.545, 16.198], [2.948, 1.006, 22.344], [0.743, 0.426, 16.142], [4.3, 1.103, 12.968], [7.806, 3.507, 18.749], [5.045, 9.09, 10.469], [7.27, 7.886, 17.335], [10.257, 10.296, 13.005], [10.423, 5.7, 18.906], [2.565, 5.937, 15.91], [1.183, 0.899, 9.583], [8.134, 6.708, 15.333], [1.315, 7.55, 12.753], [0.368, 7.645, 11.074], [9.248, 2.907, 17.428], [0.573, 3.267, 12.864], [1.936, 4.471, 12.368], [6.933, 8.656, 14.192], [3.69, 1.998, 14.706], [5.296, 6.746, 13.016]]}, "structure_after_r2SCAN": {"cell_angstrom": [10.5, 10.5, 28.0], "elements": "O O O Si O O O Si Si Si O O O O Si O O O O O O O O O O Si Si O O O Si Si O Si O O Si O O O Si Si Si O Si O O Si O O O O O O O O Si O Si O O Si Si O Si O Si Si O Si O O O Hf O O Hf O O Hf O O O Hf O O Hf Hf Hf O O Hf Hf O O O Hf Hf O O O O O O O Hf O Hf Hf Hf O O O O O O O Hf O O Hf O O Hf O Hf O O O Hf Hf O Hf O O O O O O O O Hf Hf O Mg Mg Mg O Mg O Pr O O O Mg O Mg O O O Pr", "tags": "10011101101011011000001010011010111000100000101001110010001011000011011122122111111212222111221121222212211112121222111122112111111121211222212111111111111111111", "positions_angstrom": [[0.207, 1.434, 13.625], [8.244, 7.063, 5.05], [1.873, 1.411, 6.869], [9.324, 3.896, 10.888], [0.128, 6.005, 14.522], [1.945, 6.264, 10.126], [1.326, 9.439, 7.138], [7.609, 6.743, 10.707], [10.32, 1.642, 9.562], [7.905, 9.722, 8.345], [9.88, 4.792, 12.063], [9.821, 8.393, 6.328], [6.977, 9.803, 9.66], [2.993, 3.96, 10.081], [4.308, 3.884, 6.258], [2.955, 0.66, 11.672], [7.872, 3.305, 11.314], [9.495, 9.501, 8.674], [7.973, 9.884, 5.134], [5.726, 4.216, 5.534], [7.394, 2.097, 5.402], [3.8, 10.243, 7.363], [4.076, 6.003, 11.474], [7.485, 3.846, 7.451], [7.419, 5.834, 9.305], [7.238, 3.66, 5.838], [0.405, 1.994, 6.618], [10.457, 2.696, 10.812], [7.52, 5.883, 12.143], [1.698, 5.361, 7.605], [6.608, 9.756, 13.168], [2.68, 9.256, 7.986], [6.24, 7.585, 10.855], [1.946, 10.441, 10.712], [8.906, 0.961, 10.066], [7.784, 0.582, 7.464], [1.443, 4.853, 6.074], [3.001, 4.612, 5.564], [5.586, 3.506, 10.001], [8.394, 4.509, 5.06], [8.338, 4.94, 8.309], [3.43, 1.327, 7.258], [1.965, 6.646, 8.544], [0.536, 7.417, 8.601], [7.626, 0.336, 10.781], [4.382, 4.26, 7.862], [9.408, 4.329, 9.342], [0.031, 8.687, 7.73], [7.431, 8.528, 7.306], [2.864, 9.449, 9.65], [5.238, 9.591, 12.328], [7.953, 10.134, 12.211], [0.649, 3.451, 5.981], [0.347, 5.81, 5.271], [6.356, 1.282, 11.001], [4.195, 2.248, 6.171], [9.213, 5.822, 5.586], [9.158, 5.789, 7.213], [6.316, 2.894, 11.279], [9.852, 1.128, 5.738], [1.761, 7.916, 15.238], [2.758, 5.154, 11.202], [8.248, 0.815, 5.91], [3.086, 7.684, 7.925], [8.273, 8.459, 5.891], [10.147, 2.132, 8.013], [0.67, 7.479, 14.078], [4.185, 3.406, 9.214], [3.798, 1.894, 8.73], [6.892, 0.943, 15.535], [0.714, 9.614, 11.323], [9.0, 7.5, 10.667], [9.607, 0.751, 20.536], [5.684, 9.588, 21.236], [9.906, 7.635, 20.049], [4.41, 2.445, 22.434], [5.883, 5.908, 20.924], [3.64, 2.146, 17.603], [7.644, 6.657, 19.888], [0.623, 3.644, 18.036], [5.299, 5.838, 18.732], [9.999, 8.056, 16.975], [9.952, 8.626, 14.169], [3.303, 7.471, 22.18], [0.674, 9.703, 18.645], [1.515, 4.121, 20.741], [5.777, 2.375, 20.894], [8.237, 0.708, 22.072], [0.846, 6.117, 20.724], [6.244, 0.58, 14.043], [6.722, 4.962, 14.469], [1.449, 9.044, 17.028], [3.063, 4.124, 22.043], [3.864, 9.426, 22.629], [9.329, 3.515, 20.178], [5.153, 4.362, 16.551], [0.445, 2.319, 21.001], [4.343, 3.946, 18.339], [6.483, 7.857, 21.726], [7.332, 5.696, 22.421], [4.27, 4.028, 20.398], [6.798, 4.094, 20.517], [8.425, 0.301, 15.514], [9.197, 9.229, 22.034], [1.609, 8.066, 21.271], [8.98, 6.762, 18.353], [2.635, 7.551, 17.866], [8.494, 8.534, 15.709], [6.628, 5.909, 16.415], [8.458, 7.33, 21.595], [4.086, 5.078, 14.243], [9.606, 2.378, 22.553], [5.467, 2.963, 12.634], [1.932, 2.454, 22.606], [2.034, 5.88, 22.485], [1.587, 0.462, 21.065], [3.286, 10.193, 17.117], [4.546, 7.644, 18.265], [5.856, 2.398, 18.759], [6.082, 0.222, 16.711], [10.695, 9.558, 20.472], [4.337, 7.498, 20.522], [6.834, 2.517, 15.584], [5.244, 3.528, 14.643], [6.621, 10.265, 22.812], [8.792, 5.252, 13.811], [5.398, 9.303, 19.022], [1.151, 2.188, 19.063], [4.901, 7.071, 16.33], [4.879, 0.576, 18.226], [9.955, 1.909, 15.501], [2.54, 4.59, 17.826], [8.369, 4.022, 21.919], [1.238, 2.953, 16.09], [6.9, 0.647, 20.507], [7.969, 5.116, 17.673], [9.378, 3.505, 14.416], [7.131, 2.461, 22.402], [9.762, 5.754, 21.931], [4.287, 0.649, 20.558], [4.488, 5.736, 22.443], [2.59, 1.415, 16.095], [3.163, 0.844, 22.204], [0.899, 0.288, 15.999], [4.392, 1.053, 12.865], [7.988, 3.355, 18.619], [4.973, 8.94, 10.497], [7.402, 7.729, 17.275], [10.307, 10.17, 12.969], [10.627, 5.558, 18.772], [2.715, 5.853, 15.856], [1.198, 0.839, 9.553], [8.23, 6.622, 15.234], [1.326, 7.432, 12.653], [0.382, 7.583, 11.004], [9.421, 2.739, 17.314], [0.628, 3.232, 12.862], [2.006, 4.438, 12.38], [6.958, 8.56, 14.143], [3.833, 1.895, 14.62], [5.476, 6.643, 13.068]]}, "notes_on_the_results": {"known_limit": "Where our DFT code holds a lanthanide's 4f shell in the core, it uses pslibrary's PAW files with an added f projector. That projector was set by agreement with VASP, so a repeat in VASP isn't wholly independent. "}, "run_times": ["melt and quench of 2 cells with the learned potential PET-MAD, 64 runs (161 atoms): 2,188 to 4,863 s each on 4 vCPUs (AMD EPYC, Intel Xeon).", "r²SCAN relaxation in our DFT code, 128 runs (161 atoms): 121 to 919 s each on 16 vCPUs (AMD EPYC, Intel Xeon).", "HSE06 single point in our DFT code, 4 runs (161 atoms): 596 to 662 s each on 16 vCPUs (AMD EPYC)."]}